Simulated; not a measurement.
{"formula": "Rb3CeY2S6", "space_group": "C2/m", "property": "refractive index and optical absorption", "method": {"name": "r²SCAN+rVV10 by independent particles, moved to HSE06's gap, without excitons, local fields, phonons or spin–orbit coupling", "program": "dft", "known_error": "We have no test on magnets, and in our tests on 54 other crystals with direct gaps over 1.2 eV, it missed the refractive index measured below the gap by 3% on average."}, "notes": ["Spin–orbit coupling, which is left out, splits a partly filled f shell, and may change the gap and this spectrum markedly.", "The onsets share the error of HSE06's gap. We have no test on such magnets, and in our tests on 44 magnetic insulators of 3d metals HSE06 missed the measured gap by 0.7 eV on average.", "Coordinates of k are in the reciprocal axes of the conventional cell.", "The remaining notes are on the crystal's structure and ground state.", "r²SCAN leaves the 4f electron of trivalent Ce at the Fermi level, which can make an insulator a metal. A partly filled 4f shell has several states in r²SCAN, and a calculation can end in one that is up to 0.1 eV per atom above the lowest.", "Beside the open 4f shell of trivalent Ce, Eu or Yb, the gap in r²SCAN+rVV10 usually opens at the 4f levels, and was 4 to 8 times too narrow in our tests on five oxides.", "r²SCAN+rVV10 can choose the wrong magnetic order, or give one to a crystal that really has none."], "caution": "Some of these results are doubtful; see the notes after them.", "values": {"refractive_index_at_long_wavelengths": 1.99, "electronic_permittivity": 3.96, "refractive_index_at_589_nm": 2.04, "refractive_index_at_589_nm_by_polarisation": {"perpendicular to the ab plane": 1.98, "along b": 2.07, "along a": 2.07}, "birefringence_at_long_wavelengths": 0.072, "birefringence_at_589_nm": 0.083, "abbe_number": 27, "onset_of_direct_absorption_at_1_per_μm_eV": 3.17, "onset_above_band_gap_eV": 0.22, "onset_of_direct_absorption_at_10_per_μm_eV": 5.46, "direct_absorption_at_589_nm_per_μm": 0, "efficiency_of_an_ideal_solar_cell_0.5_μm_thick_by_direct_absorption_percent": 2.5}, "structure": {"cell": {"a": 7.125, "b": 12.339, "c": 7.967, "beta": 107.36}, "sites": [["Rb", "2a", 0, 0, 0], ["Rb", "4g", 0, 0.3354, 0], ["Ce", "2d", 0, 0.5, 0.5], ["Y", "4h", 0, 0.1669, 0.5], ["S", "4i", 0.2222, 0, 0.6951], ["S", "8j", 0.2369, 0.3286, 0.6959]], "relaxed_in": "r²SCAN+rVV10", "starting_structure": "a calculated one from the Alexandria database"}, "ground_state": {"method": "r²SCAN+rVV10", "program": "dft", "energy_above_hull_meV_per_atom": 4, "magnetic_order": "ferromagnetic", "kind_of_order_is_decided_in_this_method": false}, "notes_on_the_results": {"notes": ["Every transition is moved up by 2.19 eV, which makes the least direct gap 2.95 eV, as in HSE06. That is also its band gap.", "The transition across r²SCAN+rVV10's least direct gap, at the zone-boundary point k = (0, 1, 0), is weak: its Kane energy 2|p|²/m is 0.01 eV, as a mean over polarisations. The first transition at that point whose mean Kane energy is 1 eV or more lies 2.47 eV higher.", "Some polarisation reaches 1 per μm at 3.12 eV, but from 3.34 to 5.33 eV none does, and only at 5.36 eV do they all. The first polarisation lies along b and the last at 26° from c, 90° apart. In between, the strongest absorption falls back to 0.11 per μm, at 4.44 eV.", "Up to 10 eV, the mean ε₂, smoothed by 0.1 eV, has peaks of 0.16 at 3.2 eV, 5.5 at 6.3 eV and 7.0 at 8.6 eV.", "Sunlight (AM1.5G) offers 2.2 mA/cm² above the band gap of 2.95 eV, of which a film 500 nm thick on a mirror, with no reflection at its front, absorbs 1.0. With only the radiative loss of a perfect absorber with that gap, a film's efficiency would be 2.5%. That is as uncertain as the absorption near the edge.", "The shift exceeds the gap that it corrects, so the strength of the absorption near the edge is uncertain. Where that absorption is strong, the index is uncertain too, even at long wavelengths. In a magnet one shift for all transitions is crude, and those within an ion's own shell, which colour many such crystals, are missing. r²SCAN+rVV10 misplaces the f levels of Ce, so the transitions from or to them are unreliable.", "A weaker band lies below the main absorption, and the onset at 1 per μm may be either's.", "The remaining notes are on the crystal's structure and ground state.", "The magnetic order is undecided, since the lowest states are too close to rank with confidence. The spins lie 7.1 Å or more apart and hardly couple, so they would be paramagnetic at all but the lowest temperatures."]}, "run_times": {"this_property": ["HSE06 single point with band energies (12 atoms, 3×3×3 k-mesh, bands at 5 k-points, spin-polarised): 3.2 min on 16 vCPUs (Intel Xeon).", "r²SCAN+rVV10 single point with independent-particle optics, 2 runs (12 atoms, 162 k-points, spin-polarised): 45 s (1 k-point for the optics, 41 empty bands) and 14 min (82 empty bands, k·p interpolation between the k-points) on 16 vCPUs.", "Together these used 4.8 vCPU-hours."]}}